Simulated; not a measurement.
{"subject": "A step of wet etching: the Ge–Si bond of Ge(SiH₃)(OH)₂–SiH₃, attacked in water by H₃PO₄, with 3 further water molecules", "context": "The cluster is a free molecule that stands for one site of SiGe, with no lattice to hold it. The etchant is met in hot phosphoric acid. Clusters and etchants are crossed systematically, so this needn't be a workable etch, and one step's rate isn't a film's etch rate.", "cluster_smiles": "[OH][Ge:1]([OH])([SiH3])[SiH3:2]", "etchant_smiles": "[OH:3]P(O)(O)=O", "numbered_atoms": "1 is the centre, 2 leaves it, and 3 or an atom like it attacks. Protons on N, O, S and halogens are free to move, so the names are of the starting forms.", "total_charge": 0, "method": {"search": "A learned potential (OrbMol-v2), with a correction for the solvent that we fitted to DFT, searched at random for the complexes, intermediates and saddles, with protons passing directly or by way of the other molecules. It kept only paths on which the named etchant breaks the named bond, though a water may bind the centre too, and which leave the cluster's other bonds whole. So an attack by another of the molecules, on another bond or on a capping group may be faster. Most of that search ran on a quicker network that we taught to copy the potential, which then refined the lowest. All structures are closed shells, so no path by way of radicals, or of the solid's own electrons and holes, was searched.", "structures_and_vibrations": "B3LYP-D4 in PySCF, in a C-PCM continuum of water with SMD's radii (but at least 2 Å for metals), then converged the lowest candidates, followed each saddle downhill to both its ends by relaxations in short steps, and gave the vibrations, by differences of its forces. Its basis is def2-SVP on H to F, and def2-TZVP on heavier atoms without the main groups' f functions, with diffuse functions on N, chalcogens and halogens. Every structure, vibration and energy here is from DFT or beyond. ", "energies": "Final energies are single points by PySCF, in the def2-TZVPD basis with density fitting, in SMD's continuum of water at 25 °C, with SMD18's radii for Br and I and at least 2 Å for each metal. Elements past Kr have def2's scalar-relativistic core potentials, and there is no other relativity, no spin–orbit coupling and no counterpoise correction. The second continuum is C-PCM, with 1.2 times the van der Waals radii (1.32 Å for H, and at least 2.4 Å for metals) and no surface tensions. The values in a vacuum are on the same structures. There most ions with two or more negative charges don't bind their last electrons, which only the basis holds in. CCSD(T) is a composite estimate of its basis limit in a vacuum, with ωB97M-V's solvation energy added: Hartree–Fock in quadruple zeta, MP2's correlation extrapolated from triple and quadruple zeta (both by PySCF), and Psi4's DLPNO-CCSD(T) less its local MP2 in triple zeta, with its normal cut-offs, but for a tight one on pairs and looser ones on triples. The bases are jun-cc-pV(n+d)Z for H, B to F and Al to Cl, cc-pwCVnZ for the d block, and aug-cc-pwCVnZ less its highest diffuse shell for the heavier p block, with core potentials from Cu on. The d block's outer cores and the heavier p block's d shells are correlated, and other cores are frozen. On 14 small reactions of ours, the local approximation was 0.014 eV (0.6% of their mean size) from canonical CCSD(T) on average, and at most 0.04 eV (3%), and bound every complex a little too weakly.", "charges_and_bond_orders": "Charges, Wiberg's bond orders (both in intrinsic atomic orbitals) and frontier levels are ωB97M-V's in SMD. Atoms are numbered by their lines in that point's own structure, and angles are in degrees.", "free_energies": "A free energy adds to each method's energy the zero-point and thermal terms of a rigid rotor and harmonic oscillator, with Grimme's free-rotor entropy for soft modes, at 1 mol/L. Each state is the lowest arrangement that was found for it, with no symmetry number or entropy of conformers, so values are for one bond. Changes of conformer and of hydrogen bonds, the moves of protons away from an intermediate's centre or within the reactants' and products' complexes, and a metal's uptake of water are all taken to be fast.", "barriers_and_rates": "The barrier is the largest rise in free energy along the path, from the separate reactants, their complex, or any intermediate that is reached before that rise's top. B3LYP-D4, with estimated thermal terms, judges which minima off the path are so reached. But where such a minimum seemed deep enough to raise the barrier, and its way in lay within about 30 kJ/mol of that top, ωB97M-V at 25 °C settles it for all methods. Every method's barrier is along the path that is lowest by ωB97M-V, which needn't be its own lowest. Rates are Eyring's, with no tunnelling or recrossing. The continuum is that of pure water at 25 °C at every temperature, which is a rough stand-in for a hot or concentrated bath, and its own entropy is counted in the energy. Bringing molecules together costs a gas's entropy here, so a barrier from the separate reactants probably grows too fast with temperature, by roughly 15 kJ/mol in 100 K, and these rates give no reliable activation energy."}, "known_errors": "These calculations missed their check against measurements, in every method. On 31 measured rates of molecules in water, ωB97M-V's barriers are 13 kJ/mol (17%) off on average, which is over a hundredfold in rate. It orders 49 of 53 clearly different pairs of molecules' rates rightly, but its differences are about as far off as the measured ones are large. Against 19 etch rates of Si, Ge and their compounds, each taken as one site's barrier, it's 27 kJ/mol (30%) off, and orders only 16 of 21 clear pairs rightly, so it doesn't predict selectivities. Its 22 activation energies are 30 kJ/mol (51%) too low on average. No molecule tested an oxidation, fluoride's attack on Si, or any bond of Si or Ge but Si–O, and nothing tested HfO₂, ZrO₂, a low-k film or any III–V compound but AlN. For bonds of Ge, ωB97M-V rightly makes SiGe slower than Si in TMAH, but with a barrier 40 kJ/mol (46%) too high. That of Ge in H₂O₂ is 57 (83%) too high, which wrongly makes it slower than Si there, though it really etches far faster. In our own tests, three new searches in place of the one, with an earlier and less thorough way of following them up, moved 102 barriers by 4 kJ/mol (6%) on average, 13 of them by over 10, and by at most 26. Converging and vibrating the structures again in a triple-zeta basis on every atom moved 21 smaller cases' barriers by 1.2 kJ/mol (1.4%) on average, and by at most 4. The forces leave out the grid's response. Adding it, on a finer grid, moved 34 structures' free energies by 0.3 kJ/mol on average (0.4% of a typical barrier), and by at most 3.", "separate_reactants": {"about": "The zero of every level is the cluster alone at 1 mol/L, and the etchant together with its waters at 1 mol/L, each in the continuum.", "cluster": {"centre": "Ge2", "centre's_charge": 0.85, "centre's_neighbours": [{"atoms": "Ge2–Si5", "group": "SiH₃, which leaves", "length_ang": 2.409, "bond_order": 0.93, "charge": 0.41}, {"atoms": "Ge2–O1", "group": "OH", "length_ang": 1.83, "bond_order": 0.74, "charge": -0.89, "hydrogen_bonds_accepted": 0, "angle_from_the_leaving_atom": 109}, {"atoms": "Ge2–O3", "group": "OH", "length_ang": 1.83, "bond_order": 0.74, "charge": -0.89, "hydrogen_bonds_accepted": 0, "angle_from_the_leaving_atom": 110}, {"atoms": "Ge2–Si4", "group": "SiH₃", "length_ang": 2.398, "bond_order": 0.96, "charge": 0.44, "angle_from_the_leaving_atom": 123}], "highest_filled_eV": -9.511, "lowest_empty_eV": 0.824}, "etchant_with_its_waters": {"molecules": "H₃PO₄ + 3 H₂O", "highest_filled_eV": -11.023, "imaginary_modes_counted_as_real_per_cm": ["14i"]}}, "mechanism": "direct: no adduct of the new group was found to lie on the path", "lowest_path_found": [{"point": "the reactants' complex", "molecules": "GeSi₂H₈O₂ + H₃PO₄ + 3 H₂O", "free_energy_at_25_C_kJ_per_mol": {"ωB97M-V": 14.8, "PBE0-D3(BJ)": 6.1, "r²SCAN-D4": 5.5, "LC-ωPBE-D3(BJ)": 14.8, "ωB97M-V in C-PCM": 15.3}, "energy_without_thermal_terms_by_ωB97M-V_kJ_per_mol": -56.3, "centre": "Ge2", "centre's_charge": 0.83, "centre's_neighbours": [{"atoms": "Ge2–Si5", "group": "SiH₃, which leaves", "length_ang": 2.408, "bond_order": 0.94, "charge": 0.44}, {"atoms": "Ge2–O1", "group": "OH", "length_ang": 1.822, "bond_order": 0.76, "charge": -0.82, "hydrogen_bonds_accepted": 1, "angle_from_the_leaving_atom": 110}, {"atoms": "Ge2–O3", "group": "OH", "length_ang": 1.863, "bond_order": 0.65, "charge": -0.8, "hydrogen_bonds_accepted": 2, "angle_from_the_leaving_atom": 106}, {"atoms": "Ge2–Si4", "group": "SiH₃", "length_ang": 2.404, "bond_order": 0.94, "charge": 0.45, "angle_from_the_leaving_atom": 126}]}, {"point": "held point 1", "what": "No lower saddle was found for this part, in which Ge2–O9 forms, Ge2–Si5 breaks and H25 moves from O8 to O11. In its place this is the structure relaxed with Ge2–Si5 held apart, from which DFT falls to the bonded side when it's let go.", "force_left_on_that_bond_eV_per_ang": 0.08, "free_energy_at_25_C_kJ_per_mol": {"ωB97M-V": 158.7, "PBE0-D3(BJ)": 149.5, "r²SCAN-D4": 146.5, "LC-ωPBE-D3(BJ)": 169.0, "ωB97M-V in C-PCM": 163.8}, "energy_without_thermal_terms_by_ωB97M-V_kJ_per_mol": 92.7, "centre": "Ge2", "centre's_charge": 1.3, "centre's_neighbours": [{"atoms": "Ge2–Si5", "group": "SiH₃, which leaves", "length_ang": 3.907, "bond_order": 0.04, "charge": -0.26}, {"atoms": "Ge2–O1", "group": "OH", "length_ang": 1.799, "bond_order": 0.76, "charge": -0.82, "hydrogen_bonds_accepted": 1, "angle_from_the_leaving_atom": 159}, {"atoms": "Ge2–O3", "group": "OH", "length_ang": 1.787, "bond_order": 0.79, "charge": -0.84, "hydrogen_bonds_accepted": 1, "angle_from_the_leaving_atom": 59}, {"atoms": "Ge2–Si4", "group": "SiH₃", "length_ang": 2.392, "bond_order": 0.91, "charge": 0.46, "angle_from_the_leaving_atom": 76}, {"atoms": "Ge2–O9", "group": "O(P)", "length_ang": 1.847, "bond_order": 0.6, "charge": -0.94, "hydrogen_bonds_accepted": 0, "angle_from_the_leaving_atom": 87}]}, {"point": "intermediate 1", "what": "an intermediate with the bond broken and a new group on the centre", "molecules": "GeSiH₇PO₆ + SiH₃⁻ + H₃O⁺ + 2 H₂O", "free_energy_at_25_C_kJ_per_mol": {"ωB97M-V": 151.1, "PBE0-D3(BJ)": 141.8, "r²SCAN-D4": 140.5, "LC-ωPBE-D3(BJ)": 161.4, "ωB97M-V in C-PCM": 153.9}, "energy_without_thermal_terms_by_ωB97M-V_kJ_per_mol": 84.9, "centre": "Ge2", "centre's_charge": 1.29, "centre's_neighbours": [{"atoms": "Ge2–Si5", "group": "SiH₃, which leaves", "length_ang": 3.744, "bond_order": 0.06, "charge": -0.25}, {"atoms": "Ge2–O1", "group": "OH", "length_ang": 1.8, "bond_order": 0.76, "charge": -0.82, "hydrogen_bonds_accepted": 1, "angle_from_the_leaving_atom": 161}, {"atoms": "Ge2–O3", "group": "OH", "length_ang": 1.801, "bond_order": 0.75, "charge": -0.82, "hydrogen_bonds_accepted": 1, "angle_from_the_leaving_atom": 62}, {"atoms": "Ge2–Si4", "group": "SiH₃", "length_ang": 2.389, "bond_order": 0.91, "charge": 0.47, "angle_from_the_leaving_atom": 73}, {"atoms": "Ge2–O9", "group": "O(P)", "length_ang": 1.844, "bond_order": 0.61, "charge": -0.94, "hydrogen_bonds_accepted": 0, "angle_from_the_leaving_atom": 86}], "imaginary_modes_counted_as_real_per_cm": ["5i"]}, {"point": "saddle 1", "what": "Between the two ends of its descents, H24 moves from O6 to O12 and H27 moves from O12 to Si5.", "unstable_mode_per_cm": "1120i", "that_mode_mostly_changes": ["O12–H27", "Si5–H27", "O12–H24", "O6–H24"], "free_energy_at_25_C_kJ_per_mol": {"ωB97M-V": 158.8, "PBE0-D3(BJ)": 144.2, "r²SCAN-D4": 135.6, "LC-ωPBE-D3(BJ)": 163.3, "ωB97M-V in C-PCM": 167.2}, "energy_without_thermal_terms_by_ωB97M-V_kJ_per_mol": 105.0, "centre": "Ge2", "centre's_charge": 1.32, "centre's_neighbours": [{"atoms": "Ge2–Si5", "group": "SiH₃, which leaves", "length_ang": 4.413, "bond_order": 0, "charge": -0.07}, {"atoms": "Ge2–O1", "group": "OH", "length_ang": 1.806, "bond_order": 0.75, "charge": -0.81, "hydrogen_bonds_accepted": 1, "angle_from_the_leaving_atom": 158}, {"atoms": "Ge2–O3", "group": "OH", "length_ang": 1.789, "bond_order": 0.78, "charge": -0.84, "hydrogen_bonds_accepted": 1, "angle_from_the_leaving_atom": 92}, {"atoms": "Ge2–Si4", "group": "SiH₃", "length_ang": 2.397, "bond_order": 0.91, "charge": 0.47, "angle_from_the_leaving_atom": 71}, {"atoms": "Ge2–O10", "group": "O(P)", "length_ang": 1.834, "bond_order": 0.64, "charge": -0.94, "hydrogen_bonds_accepted": 0, "angle_from_the_leaving_atom": 54}], "other_changing_bonds": [{"atoms": "Si5–H27", "length_ang": 1.929, "bond_order": 0.46}, {"atoms": "O6–H24", "length_ang": 1.134, "bond_order": 0.49}, {"atoms": "O12–H24", "length_ang": 1.296, "bond_order": 0.34}, {"atoms": "O12–H27", "length_ang": 1.163, "bond_order": 0.47}]}, {"point": "the products' complex", "molecules": "GeSiH₇PO₆ + SiH₄ + 3 H₂O", "free_energy_at_25_C_kJ_per_mol": {"ωB97M-V": -15.3, "PBE0-D3(BJ)": -1.5, "r²SCAN-D4": -12.4, "LC-ωPBE-D3(BJ)": -7.8, "ωB97M-V in C-PCM": -14.1}, "energy_without_thermal_terms_by_ωB97M-V_kJ_per_mol": -77.4, "centre": "Ge2", "centre's_charge": 1.33, "centre's_neighbours": [{"atoms": "Ge2–Si5", "group": "SiH₄, which leaves", "length_ang": 4.455, "bond_order": 0, "charge": 0.57}, {"atoms": "Ge2–O1", "group": "OH", "length_ang": 1.79, "bond_order": 0.77, "charge": -0.84, "hydrogen_bonds_accepted": 1}, {"atoms": "Ge2–O3", "group": "OH", "length_ang": 1.781, "bond_order": 0.8, "charge": -0.86, "hydrogen_bonds_accepted": 0}, {"atoms": "Ge2–Si4", "group": "SiH₃", "length_ang": 2.399, "bond_order": 0.9, "charge": 0.44}, {"atoms": "Ge2–O10", "group": "O(P)", "length_ang": 1.846, "bond_order": 0.61, "charge": -0.94, "hydrogen_bonds_accepted": 0}]}], "barrier": {"at_25_C_kJ_per_mol": {"ωB97M-V": 158.8, "PBE0-D3(BJ)": 149.5, "r²SCAN-D4": 146.5, "LC-ωPBE-D3(BJ)": 169.0, "ωB97M-V in C-PCM": 167.2}, "range_over_the_methods_kJ_per_mol": 22.5, "that_range_as_percent_of_ωB97M-V's_barrier": 14, "by_ωB97M-V_it_runs": "from the separate reactants to saddle 1", "its_parts_by_ωB97M-V_kJ_per_mol": {"energy_in_a_vacuum": 18.1, "the_continuum": 86.9, "zero_point_energy": -10.0, "thermal_enthalpy": -6.9, "minus_T_times_entropy": 70.7}, "the_same_rise_by_the_structures'_B3LYP-D4_kJ_per_mol": 150.9}, "rates": [{"celsius": 25, "barrier_by_ωB97M-V_kJ_per_mol": 158.8, "log10_of_the_rate_per_second_with_1_mol_per_L_of_etchant": {"ωB97M-V": -15.0, "PBE0-D3(BJ)": -13.4, "r²SCAN-D4": -12.9, "LC-ωPBE-D3(BJ)": -16.8, "ωB97M-V in C-PCM": -16.5}, "log10_of_the_dilute_rate_constant_from_the_separate_reactants_by_ωB97M-V_L_per_mol_s": -15.0}, {"celsius": 80, "barrier_by_ωB97M-V_kJ_per_mol": 171.7, "log10_of_the_rate_per_second_with_1_mol_per_L_of_etchant": {"ωB97M-V": -12.5, "PBE0-D3(BJ)": -11.1, "r²SCAN-D4": -10.7, "LC-ωPBE-D3(BJ)": -14.0, "ωB97M-V in C-PCM": -13.8}}, {"celsius": 160, "barrier_by_ωB97M-V_kJ_per_mol": 190.5, "log10_of_the_rate_per_second_with_1_mol_per_L_of_etchant": {"ωB97M-V": -10.0, "PBE0-D3(BJ)": -8.8, "r²SCAN-D4": -8.5, "LC-ωPBE-D3(BJ)": -11.2, "ωB97M-V in C-PCM": -11.0}}], "another_path": {"mechanism": "direct: no adduct of the new group was found to lie on the path", "points": ["the reactants' complex", {"point": "saddle 2", "what": "Between the two ends of its descents, Ge2–O9 forms, Ge2–Si5 breaks and H24 moves from O6 to Si5.", "unstable_mode_per_cm": "120i", "that_mode_mostly_changes": ["Ge2–Si5"], "free_energy_at_25_C_kJ_per_mol": {"ωB97M-V": 164.7, "PBE0-D3(BJ)": 150.4, "r²SCAN-D4": 147.4, "LC-ωPBE-D3(BJ)": 171.1, "ωB97M-V in C-PCM": 158.8}, "energy_without_thermal_terms_by_ωB97M-V_kJ_per_mol": 97.6, "centre": "Ge2", "centre's_charge": 1.2, "centre's_neighbours": [{"atoms": "Ge2–Si5", "group": "SiH₃, which leaves", "length_ang": 3.187, "bond_order": 0.3, "charge": -0.18}, {"atoms": "Ge2–O1", "group": "OH", "length_ang": 1.847, "bond_order": 0.66, "charge": -0.84, "hydrogen_bonds_accepted": 1, "angle_from_the_leaving_atom": 173}, {"atoms": "Ge2–O3", "group": "OH", "length_ang": 1.81, "bond_order": 0.74, "charge": -0.81, "hydrogen_bonds_accepted": 1, "angle_from_the_leaving_atom": 82}, {"atoms": "Ge2–Si4", "group": "SiH₃", "length_ang": 2.4, "bond_order": 0.9, "charge": 0.46, "angle_from_the_leaving_atom": 77}, {"atoms": "Ge2–O9", "group": "O(P)", "length_ang": 1.862, "bond_order": 0.59, "charge": -0.94, "hydrogen_bonds_accepted": 0, "angle_from_the_leaving_atom": 92}], "other_changing_bonds": [{"atoms": "Si5–H24", "length_ang": 2.285, "bond_order": 0.13}]}, "the products' complex"], "barrier_at_25_C_kJ_per_mol": {"ωB97M-V": 164.7, "PBE0-D3(BJ)": 150.4, "r²SCAN-D4": 147.4, "LC-ωPBE-D3(BJ)": 171.1, "ωB97M-V in C-PCM": 158.8}}, "other_minima": [{"point": "intermediate 2", "what": "an adduct", "molecules": "GeSi₂H₁₁PO₆ + 3 H₂O", "free_energy_at_25_C_kJ_per_mol": {"ωB97M-V": 21.6, "PBE0-D3(BJ)": 23.7, "r²SCAN-D4": 23.4, "LC-ωPBE-D3(BJ)": 25.2, "ωB97M-V in C-PCM": 19.8}, "energy_without_thermal_terms_by_ωB97M-V_kJ_per_mol": -51.9, "centre": "Ge2", "centre's_charge": 0.81, "centre's_neighbours": [{"atoms": "Ge2–Si5", "group": "SiH₃, which leaves", "length_ang": 2.397, "bond_order": 0.94, "charge": 0.45}, {"atoms": "Ge2–O1", "group": "OH", "length_ang": 1.849, "bond_order": 0.69, "charge": -0.8, "hydrogen_bonds_accepted": 2, "angle_from_the_leaving_atom": 115}, {"atoms": "Ge2–O3", "group": "OH₂", "length_ang": 2.375, "bond_order": 0.21, "charge": -0.75, "hydrogen_bonds_accepted": 0, "angle_from_the_leaving_atom": 91}, {"atoms": "Ge2–Si4", "group": "SiH₃", "length_ang": 2.396, "bond_order": 0.94, "charge": 0.46, "angle_from_the_leaving_atom": 131}, {"atoms": "Ge2–O8", "group": "O(P)", "length_ang": 1.955, "bond_order": 0.5, "charge": -0.97, "hydrogen_bonds_accepted": 0, "angle_from_the_leaving_atom": 93}]}], "net_reaction": {"about": "That bond's reaction with the neutral reagent, between separate molecules in the continuum with no explicit water, each at 1 mol/L but for water, which is pure. Against eight measured equilibria, ωB97M-V's net reactions are 28 kJ/mol (109%) too favourable for the four in which HF replaces a borate's OH, and 6 (47%) off on average for the rest.", "smiles": "O=P(O)(O)O + [OH][Ge]([OH])([SiH3])[SiH3] >> O=P(O)(O)[O][Ge]([OH])([OH])[SiH3] + [SiH4]", "free_energy_at_25_C_kJ_per_mol": {"ωB97M-V": -51.5, "PBE0-D3(BJ)": -36.5, "r²SCAN-D4": -46.9, "LC-ωPBE-D3(BJ)": -43.4, "CCSD(T)": -46.5, "ωB97M-V in C-PCM": -52.2}, "energy_without_thermal_terms_by_ωB97M-V_kJ_per_mol": -54.6}, "other_saddles_or_held_points": {"about": "These are the structures' own B3LYP-D4 energies, with no thermal terms, above the reactants' complex. None is on the paths above.", "list": [{"between": ["the reactants' complex", "intermediate 2"], "is_a_saddle": false, "energy_kJ_per_mol": 48.2, "changing_bonds_ang": ["Ge–O 3.46"]}, {"between": ["the reactants' complex", "an adduct"], "is_a_saddle": true, "energy_kJ_per_mol": 60.1, "changing_bonds_ang": ["Ge–O 2.52", "O–H 1.24", "O–H 1.50", "O–H 1.19", "O–H 1.04"]}]}, "starts_in_the_search": 9280, "series": ["Ge–SiH₃, with OH or SiH₃ on the centre, in which what changes is the number of SiH₃ groups on the centre", "Ge(SiH₃)–SiH₃, with H or OH on the centre, in which what changes is the number of OH groups on the centre", "Ge(SiH₃)–SiH₃, with OH or F on the centre, in which what changes is the number of F groups on the centre", "M(OH)₂ with two M′H₃ groups, one of which leaves, in which what changes is the elements M and M′", "Ge(SiH₃)(OH)₂–SiH₃ with each etchant"], "structures_ang": {"the separate cluster": ["O -0.869 -1.745 0.795", "Ge -0.064 -0.153 0.389", "O 0.074 0.758 1.970", "Si 2.197 -0.765 -0.128", "Si -1.464 1.079 -1.136", "H -1.830 -1.659 0.901", "H -0.764 1.171 2.234", "H 2.761 -1.532 1.010", "H 2.994 0.466 -0.354", "H 2.204 -1.599 -1.355", "H -0.835 2.392 -1.423", "H -1.609 0.303 -2.392", "H -2.795 1.282 -0.510"], "the reactants' complex": ["O 0.954 -0.145 -0.842", "Ge -0.126 -1.611 -0.897", "O -1.201 -1.252 0.581", "Si 1.313 -3.440 -0.294", "Si -1.564 -1.512 -2.826", "O 2.053 0.349 1.429", "P 1.076 0.669 2.618", "O 0.049 -0.514 2.769", "O 1.819 0.875 3.881", "O 0.195 1.901 2.169", "O 1.074 3.528 0.386", "O -2.128 1.370 0.537", "O -0.409 2.120 -1.416", "H 0.500 0.680 -1.154", "H 0.617 3.130 -0.395", "H 2.038 -3.056 0.941", "H 2.267 -3.697 -1.399", "H 0.475 -4.639 -0.050", "H -2.484 -2.674 -2.780", "H -2.330 -0.244 -2.770", "H -0.731 -1.565 -4.052", "H -1.853 -1.951 0.759", "H 2.023 3.430 0.208", "H 1.618 0.165 0.522", "H -0.447 -0.795 1.934", "H 0.619 2.558 1.506", "H -1.960 0.402 0.503", "H -1.500 1.665 1.226", "H -0.785 2.350 -2.279", "H -1.170 1.903 -0.815"], "held point 1": ["O -2.216 -0.637 1.266", "Ge -1.374 -0.610 -0.324", "O -0.362 -2.074 -0.164", "Si -2.579 -0.233 -2.355", "Si 1.108 -1.684 -3.144", "O 2.196 0.216 0.120", "P 1.192 1.359 -0.210", "O 1.370 2.603 0.606", "O -0.258 0.835 -0.047", "O 1.461 1.727 -1.718", "O 0.301 2.562 2.862", "O 1.430 -1.468 1.836", "O -0.437 0.152 3.186", "H -3.034 -0.114 1.272", "H 0.962 2.779 3.544", "H -3.774 0.581 -2.031", "H -1.648 0.493 -3.244", "H -2.951 -1.559 -2.892", "H 2.469 -2.326 -3.381", "H 1.581 -0.238 -3.380", "H 0.543 -1.883 -4.543", "H 0.136 -2.155 -1.038", "H -0.014 1.583 3.022", "H 1.922 -0.460 0.868", "H 0.774 2.606 1.916", "H 1.476 0.957 -2.342", "H 0.858 -0.958 2.453", "H 0.788 -1.892 1.216", "H -1.168 -0.106 2.565", "H -0.751 -0.054 4.081"], "intermediate 1": ["O -1.927 -0.374 1.699", "Ge -1.356 -0.619 0.010", "O -0.284 -2.037 0.302", "Si -2.897 -0.653 -1.816", "Si 0.499 -2.024 -2.923", "O 2.236 0.352 -0.211", "P 1.155 1.296 -0.636", "O 1.334 2.760 -0.133", "O -0.259 0.852 -0.166", "O 1.129 1.514 -2.198", "O 1.048 2.942 2.405", "O 1.710 -1.196 1.713", "O 0.267 0.400 3.168", "H -2.699 0.213 1.758", "H 0.736 2.059 2.724", "H -4.098 0.110 -1.400", "H -2.206 0.000 -2.947", "H -3.220 -2.069 -2.083", "H 1.745 -2.813 -3.296", "H 0.969 -0.692 -3.529", "H -0.373 -2.432 -4.100", "H 0.055 -2.267 -0.619", "H 0.347 3.567 2.648", "H 2.031 -0.553 0.966", "H 1.221 2.870 0.886", "H 1.078 0.675 -2.721", "H 1.229 -0.598 2.383", "H 0.954 -1.686 1.235", "H 0.184 0.230 4.119", "H -0.608 0.171 2.765"], "saddle 1": ["O 1.620 -0.773 -2.266", "Ge 0.356 0.242 -1.469", "O -0.976 -0.950 -1.402", "Si -0.061 2.425 -2.367", "Si -1.526 2.721 1.659", "O -0.276 -1.129 1.853", "P 1.074 -0.451 1.553", "O 1.410 0.598 2.697", "O 2.213 -1.418 1.488", "O 0.928 0.430 0.264", "O 2.218 -2.771 -0.676", "O -2.274 -0.161 0.871", "O -0.208 -3.513 -0.799", "H 2.333 -0.254 -2.674", "H -1.628 -0.695 -0.701", "H 0.200 2.327 -3.820", "H 0.874 3.353 -1.699", "H -1.476 2.734 -2.081", "H -0.371 2.638 2.656", "H -0.882 3.632 0.638", "H -2.396 3.714 2.401", "H 2.285 -2.274 0.225", "H 0.759 1.330 2.776", "H -1.238 -0.703 1.430", "H 2.145 -2.032 -1.360", "H 1.263 -3.181 -0.685", "H -2.118 0.961 1.135", "H -3.102 -0.447 1.291", "H -0.572 -2.615 -1.009", "H -0.574 -3.741 0.071"], "the products' complex": ["O -0.760 -1.663 1.123", "Ge -0.732 -1.454 -0.654", "O -2.469 -1.180 -0.940", "Si 0.469 -3.077 -1.950", "Si -2.025 2.652 -1.802", "O 1.675 1.894 -0.074", "P 1.482 0.693 -1.069", "O 2.387 -0.512 -0.585", "O 1.833 1.082 -2.450", "O -0.005 0.228 -0.877", "O -1.607 0.666 2.367", "O 1.844 -1.131 1.909", "O 0.972 1.397 2.390", "H 0.156 -1.651 1.490", "H -2.695 -1.153 -1.884", "H 1.049 -2.360 -3.107", "H 1.512 -3.646 -1.070", "H -0.503 -4.107 -2.377", "H -0.635 3.162 -1.821", "H -2.391 2.219 -0.434", "H -2.167 1.525 -2.754", "H 1.391 1.738 0.886", "H 2.264 -0.791 0.378", "H 1.199 2.048 3.072", "H -1.428 -0.215 1.961", "H -2.005 0.475 3.230", "H -2.940 3.747 -2.219", "H 2.474 -1.569 2.501", "H 1.661 -0.237 2.289", "H -0.007 1.221 2.468"], "saddle 2": ["O -2.201 -0.202 0.897", "Ge -1.048 -0.567 -0.500", "O -0.229 -1.870 0.453", "Si -2.435 -0.607 -2.458", "Si 0.943 -1.588 -2.768", "O 2.316 0.244 -0.419", "P 1.374 1.496 -0.250", "O 1.759 2.252 0.972", "O -0.090 1.015 -0.286", "O 1.476 2.374 -1.567", "O 0.869 1.211 3.172", "O 1.090 -1.298 2.781", "O -1.642 1.463 2.923", "H -3.082 0.062 0.590", "H 1.004 0.196 3.035", "H -3.843 -0.421 -2.027", "H -1.981 0.518 -3.301", "H -2.253 -1.914 -3.123", "H 2.406 -1.677 -3.150", "H 0.371 -0.976 -4.021", "H 0.525 -3.029 -2.925", "H 0.455 -2.285 -0.100", "H -0.158 1.360 3.104", "H 1.924 -0.426 -1.062", "H 1.266 1.657 2.351", "H 2.311 2.864 -1.675", "H 0.610 -1.501 1.937", "H 2.008 -1.573 2.629", "H -1.856 0.866 2.152", "H -1.890 2.356 2.638"], "intermediate 2": ["O 0.525 0.284 1.163", "Ge 0.403 1.090 -0.496", "O -1.589 1.940 0.480", "Si 1.119 3.376 -0.430", "Si -0.866 -0.123 -2.129", "O 2.542 -2.145 -0.525", "P 3.117 -0.670 -0.414", "O 2.097 0.294 -1.060", "O 3.149 -0.316 1.142", "O 4.479 -0.627 -0.992", "O -2.433 -2.535 0.387", "O -3.273 -0.033 1.083", "O 0.287 -2.394 0.888", "H 0.017 0.758 1.841", "H -2.087 2.535 -0.102", "H 1.478 3.686 0.976", "H 2.300 3.546 -1.309", "H 0.014 4.256 -0.878", "H -2.322 0.081 -1.960", "H -0.518 -1.557 -2.008", "H -0.432 0.387 -3.454", "H 1.682 -2.302 -0.031", "H 0.285 -1.435 1.139", "H 2.244 -0.056 1.455", "H -2.965 -0.939 0.819", "H -2.593 -2.766 -0.541", "H -3.462 -0.095 2.032", "H -2.225 1.204 0.716", "H -1.454 -2.565 0.498", "H 0.478 -2.878 1.706"]}, "run_times": ["search by a learned potential (OrbMol-v2) plus a model of solvation (30 atoms): 838 s on 32 vCPUs (AMD EPYC).", "convergence of saddles, with the descents to their ends, by B3LYP-D4 in C-PCM water, in PySCF, 11 runs (30 atoms): 100 to 2,249 s each on 16 vCPUs (AMD EPYC).", "relaxation of the lowest candidates by B3LYP-D4 in C-PCM water, in PySCF, 4 runs (30 atoms): 553 to 1,309 s each on 16 vCPUs (AMD EPYC, Intel Xeon).", "vibrations by B3LYP-D4 in C-PCM water, in PySCF, 7 runs (30 atoms): 791 to 1,333 s each on 32 vCPUs (AMD EPYC, Intel Xeon).", "def2-TZVPD single points in PySCF, in four functionals in SMD water, and in ωB97M-V also in C-PCM and a vacuum, 9 runs (30 atoms): 738 to 1,144 s each on 8 vCPUs (AMD EPYC, Intel Xeon).", "search by a learned potential (OrbMol-v2) plus a model of solvation, 3 runs (13 to 17 atoms): 35 to 428 s each on 16 vCPUs (AMD EPYC, Intel Xeon).", "relaxation of the lowest candidates by B3LYP-D4 in C-PCM water, in PySCF, 4 runs (5 to 17 atoms): 15 to 276 s each on 4 vCPUs (AMD EPYC).", "vibrations by B3LYP-D4 in C-PCM water, in PySCF, 3 runs (13 to 17 atoms): 110 to 264 s each on 16 vCPUs (AMD EPYC, Intel Xeon).", "search by a learned potential (OrbMol-v2) plus a model of solvation, 2 runs (5 to 8 atoms): 16 to 161 s each on 4 vCPUs (AMD EPYC).", "vibrations by B3LYP-D4 in C-PCM water, in PySCF, 2 runs (5 to 8 atoms): 13 to 79 s each on 4 vCPUs (AMD EPYC).", "relaxation of the lowest candidates by B3LYP-D4 in C-PCM water, in PySCF (16 atoms): 290 s on 8 vCPUs (AMD EPYC).", "def2-TZVPD single points in PySCF, in four functionals in SMD water, and in ωB97M-V also in C-PCM and a vacuum, 5 runs (5 to 17 atoms): 30 to 304 s each on 4 vCPUs (AMD EPYC)."]}